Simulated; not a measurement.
{"formula": "Y2S3", "space_group": "P2_1/m", "property": "the gap and the moments in HISS, a hybrid with two range separations", "method": {"name": "a middle-range hybrid, starting from the crystal as relaxed in r²SCAN", "program": "dft", "run_in": "HISS", "in_general": "HISS has exact exchange only at middle range (Lucero et al., 2012). Spin–orbit coupling and zero-point motion are left out. Allowing for those, in our tests it usually beat HSE06 in main-group semiconductors above 1.5 eV (tetrahedral ones mostly within 0.3), copper and silver halides, and wide-gap ionic crystals, though there it stays too narrow. Narrower gaps were too wide, and transition-metal oxides' by up to 3 eV. The DFT code gives the levels and the moments, and our own scripts find the band edges among them.", "caveats": ["The authors of HISS fitted its three parameters partly to the band gaps of a small set of solids, and this crystal may have been among them."]}, "notes": ["The DFT code calculated the crystal as relaxed in r²SCAN, with no atom moved, in HISS, which has exact exchange only at middle range, on PBE: at most 36%, where two electrons are 0.8 Å apart, and none where they meet or are far apart."], "values": {"band_gap_by_HISS_in_eV": 2.81, "excess_of_the_least_direct_gap_over_the_band_gap_by_HISS_in_eV": 0}, "structure": {"cell": {"a": 10.201, "b": 4.033, "c": 17.646, "beta": 98.63}, "sites": [["Y", "2e", 0.013, 0.25, 0.101], ["Y", "2e", 0.3112, 0.25, 0.4798], ["Y", "2e", 0.3126, 0.25, 0.7796], ["Y", "2e", 0.3757, 0.25, 0.0699], ["Y", "2e", 0.6702, 0.25, 0.7185], ["Y", "2e", 0.9513, 0.25, 0.3852], ["S", "2e", 0.1323, 0.25, 0.9687], ["S", "2e", 0.1816, 0.25, 0.3184], ["S", "2e", 0.2306, 0.25, 0.6273], ["S", "2e", 0.4484, 0.25, 0.9248], ["S", "2e", 0.4928, 0.25, 0.2319], ["S", "2e", 0.5491, 0.25, 0.5757], ["S", "2e", 0.7897, 0.25, 0.8687], ["S", "2e", 0.8619, 0.25, 0.2177], ["S", "2e", 0.8844, 0.25, 0.5327]], "relaxed_in": "r²SCAN", "starting_structure": "a measured one from the Crystallography Open Database"}, "notes_on_the_results": {"notes": ["Band gap (HISS): 2.81 eV, direct, at Γ. r²SCAN's own gap is 1.87 eV, and direct."]}, "run_times": {"this_calculation": ["HISS single point with band energies (30 atoms, 18 k-points, bands at 3 k-points): 5.8 min on 32 vCPUs (AMD EPYC)."]}}